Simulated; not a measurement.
{"step": "CH3CHCHC* → CH3CCHC* + H*", "face": "Ru(10-15)", "about": "Part of a network of reactions for the thermal atomic layer deposition of Ru on itself. The slab was cut from the crystal at rev-vdW-DF2's lattice (a = 2.711, c = 4.276 Å), and is 7.2 Å thick, with its lowest 50% of atoms held. It has narrow (0001) terraces, between steps of both close-packed sorts. In rev-vdW-DF2's tests of this slab with Cl, CO and an adatom, a finer k-mesh than the energies' moved an energy of adsorption by up to 0.01 eV (0.6%), a wider cell (where the site was the same) by 0.01 eV (0.6%), and more held layers by 0.13 eV (7.0%), where the percentages are of those energies' mean size.", "method": "Plane-wave PAW DFT in our DFT code. rev-vdW-DF2 made the structures and vibrations, from starts that learned potentials proposed, and r²SCAN+rVV10, optB88-vdW and RPBE are single points on those structures. optB88-vdW is close kin to rev-vdW-DF2, so their agreement shows little, and RPBE has no dispersion, so it binds large fragments too weakly. A star marks what is adsorbed. Each fragment is alone in its cell on a clean face, where a film that grows is crowded and rough. Energies are electronic, with no zero-point energy unless they say so. The slab is Ru80, with its lowest 40 atoms held, in a cell of 1.35 nm² by 25 Å, with a dipole correction. Its k-mesh is 2×2 shifted for structures and 3×3 for energies, which are extrapolated from a Gaussian smearing of 0.2 eV. Each energy had a search for lower electronic states. rev-vdW-DF2's also tested for a magnet, and the other methods have spin only where it found one. Wavenumbers are with the slab held still, so by the reduced mass the stretch of a bond to one of its atoms is too low, by up to about half where that atom is much the lighter. Reactants and products are each at their lowest found, and apart, from runs that aren't among those timed here. Atoms count as bonded within 1.22 times the sum of their covalent radii plus 0.1 Å, and hollows of different stacking aren't told apart.", "search": "The learned potential PET-MAD began 18 scans and 40 guesses with the bonds half made, and refined the lowest, which it also tried at 24 other places. Another learned potential climbed from 32 copies of the lowest tops. DFT tried 2 of the lowest paths, and a lower one may exist. Moves between sites and conformers are taken to be faster than the step. One calculator jumped between all these structures, which is the likely cause of any warning on its trajectory's energy.", "known_errors": ["Against 15 barriers of small molecules on Ru, Rh, Ir and NiAl, derived from measurements (three are those of functionals that match molecular beams, one of them RPBE), the mean absolute error was 0.41 eV (46% of the mean size) in rev-vdW-DF2, 0.50 (55%) in r²SCAN+rVV10, 0.35 (39%) in optB88-vdW and 0.16 (18%) in RPBE. On average rev-vdW-DF2 put the 7 from the gas 0.56 eV (77%) too low, the 5 splittings on the surface 0.29 eV (31%) too low and the 3 recombinations 0.28 eV (22%) too high. In rev-vdW-DF2, 29 differences between them of over 0.2 eV (0.87 on average) were 58% off, and 86% had the right sign. So rev-vdW-DF2 missed our pass mark (0.2 eV and 25%, with differences under 50% off and 85% right in sign). RPBE met it. Trends between faces are barely tested. No measured case had a halogen, a precursor or a large ligand, or was on Mo or a silicide.", "A random 162 steps were searched again on PET-MAD alone, about three times as hard and from another seed. In rev-vdW-DF2 its top was over 0.1 eV lower (about 14% of a typical barrier) in 24, and that much higher in 11. Only 10 of the lower ones were converged saddles that lead to the products, and those were at most 0.5 eV lower.", "As a test of the program alone, VASP made r²SCAN+rVV10 single points on the same structures for 1099 steps of smaller fragments without spin. Its barriers differed from our DFT code's by a mean 0.004 eV (0.6% of their mean size), and by at most 0.03."], "outcome": "The top is a saddle that was converged on DFT's forces, with a negative curvature along its mode. DFT relaxations from its two sides gave the structures before and after it. Those could stop at 0.05 eV/Å, so either may be a shelf and no true minimum.", "top_above_the_reactants_eV": {"rev-vdW-DF2": 0.25, "r²SCAN+rVV10": 0.22, "optB88-vdW": 0.31, "RPBE": 0.34, "range": "0.12 eV, 43% of their mean size (0.09 eV without RPBE)"}, "reaction_energy_eV": {"rev-vdW-DF2": -0.39, "r²SCAN+rVV10": -0.45, "optB88-vdW": -0.35, "RPBE": -0.33, "range": "0.12 eV, 32% of their mean size (0.10 eV without RPBE)", "signs": "agree"}, "rates": {"about": "By transition-state theory, at kT/h over the highest in free energy of the top and the two sides, with no tunnelling, diffusion or count of equivalent paths. Where two fragments meet, a constant is per site, and is to be multiplied by both coverages. The adsorbate's atoms vibrate harmonically on a rigid slab, with imaginary modes and those under 50 cm⁻¹ raised to that, which understates the entropy of what is loosely bound.", "°C": [200, 300, 400], "forward": {"rev-vdW-DF2_zero_point_change_to_the_top_eV": -0.12, "rev-vdW-DF2_prefactor_over_the_top_at_300_°C_per_s": "5.3e+12", "log10_rate_constant_per_s": {"rev-vdW-DF2": [11.3, 11.6, 11.8], "r²SCAN+rVV10": [11.5, 11.8, 12.0], "optB88-vdW": [10.6, 11.0, 11.3], "RPBE": [10.3, 10.8, 11.1], "range": [1.2, 1.0, 0.9], "range_without_RPBE": [0.9, 0.8, 0.7]}}, "backward": {"rev-vdW-DF2_zero_point_change_to_the_top_eV": 0.0, "rev-vdW-DF2_prefactor_over_the_top_at_300_°C_per_s": "5.8e+12", "log10_rate_constant_per_s": {"rev-vdW-DF2": [6.0, 7.2, 8.1], "r²SCAN+rVV10": [5.6, 6.8, 7.7], "optB88-vdW": [5.7, 7.0, 7.8], "RPBE": [5.6, 6.9, 7.8], "range": [0.4, 0.4, 0.4], "range_without_RPBE": [0.4, 0.4, 0.4]}}}, "in_rev-vdW-DF2": {"apart": {"CH3CHCHC*": "C to 3 Ru; C to 2 Ru; C to 1 Ru", "CH3CCHC*": "C to 3 Ru; C to 1 Ru; C to 2 Ru", "H*": "H to 2 Ru"}, "along_the_path": {"before": {"eV_against_the_top_on_the_structures_mesh": -0.26, "parting_C4–H5_Å": 1.16, "bonded": "C to 3 Ru; C to 1 Ru; C to 2 Ru; H to 1 Ru"}, "top": {"eV_against_the_top_on_the_structures_mesh": 0.0, "parting_C4–H5_Å": 1.58, "bonded": "C to 3 Ru; C to 1 Ru; C to 2 Ru; H to 1 Ru"}, "after": {"eV_against_the_top_on_the_structures_mesh": -0.63, "parting_C4–H5_Å": 2.66, "bonded": "C to 3 Ru; C to 1 Ru; C to 2 Ru; H to 2 Ru"}}, "at_the_top": {"bonds_to_the_slab_Å": {"C1–Ru(s)": [1.99, 2.04, 2.06], "C2–Ru(s)": [2.42], "C4–Ru(s)": [2.11, 2.19], "H5–Ru(s)": [1.68]}, "own_bonds_Å": {"C1–C2": 1.44, "C2–H3": 1.1, "C2–C4": 1.43, "C4–C6": 1.51, "C6–H7": 1.1, "C6–H8": 1.1, "C6–H9": 1.1}, "bader_charge_e": -0.76, "bader_charges_e": {"C1": -0.5, "C2": -0.08, "H3": 0.05, "C4": -0.26, "H5": -0.06, "C6": 0.03, "H7": 0.02, "H8": 0.02, "H9": 0.01}, "work_function_eV": {"clean": 4.87, "with_it": 4.54}, "d_band_centre_of_the_bonded_atoms_when_clean_eV": -1.45, "largest_move_of_a_slab_atom_Å": 0.13, "wavenumbers_cm-1": "828i 115 141 159 249 266 343 389 477 505 578 648 800 931 978 1044 1145 1194 1327 1347 1413 1429 1793 2917 2974 2999 3025", "structure_Å": "C1 0.00 0.00 -0.03; C2 0.83 -0.40 1.08; H3 0.45 -1.17 1.77; C4 2.00 0.34 1.43; H5 1.67 1.88 1.30; C6 2.58 0.23 2.82; H7 1.98 0.82 3.54; H8 3.61 0.58 2.86; H9 2.55 -0.82 3.16; Ru(s) 0.28 1.45 -1.44; Ru(s) 0.57 -1.34 -1.49; Ru(s) -1.89 -0.19 -0.64; Ru(s) 2.86 -0.99 -0.08; Ru(s) 2.60 1.69 -0.08"}}, "run_times": ["a search for a fragment's poses with the learned potential PET-MAD (89 atoms): 646 s on 16 vCPUs (AMD EPYC).", "a search for a step's saddles with the learned potential PET-MAD (89 atoms): 748 s on 16 vCPUs (Intel Xeon).", "rev-vdW-DF2 search for a saddle and its ends in our DFT code, with the learned potential PET-MAD choosing the steps (89 atoms): 5,430 s on 16 vCPUs (Intel Xeon).", "rev-vdW-DF2 relaxation of a slab in our DFT code (80 atoms): 45 s on 16 vCPUs (AMD EPYC).", "rev-vdW-DF2 single point on a slab in our DFT code, with a search for lower electronic states, 3 runs (80 to 89 atoms): 31 to 1,404 s each on 16 vCPUs (AMD EPYC, Intel Xeon).", "r²SCAN+rVV10 single point on a slab in our DFT code, with a search for lower electronic states, 2 runs (80 to 89 atoms): 170 to 238 s each on 16 vCPUs (AMD EPYC).", "optB88-vdW single point on a slab in our DFT code, with a search for lower electronic states, 2 runs (80 to 89 atoms): 45 to 104 s each on 16 vCPUs (AMD EPYC).", "RPBE single point on a slab in our DFT code, with a search for lower electronic states, 2 runs (80 to 89 atoms): 39 to 285 s each on 16 vCPUs (AMD EPYC, Intel Xeon).", "searches for saddles and their ends with a learned potential, and not DFT (89 atoms): 27 s on one shared H100.", "rev-vdW-DF2 force constants of an adsorbate by finite differences in our DFT code, 2 runs (89 atoms): 634 to 764 s each on 16 vCPUs (AMD EPYC)."]}